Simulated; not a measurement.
{"material": "P6/mmm AlB₂(10-12) on Fm-3m HoS(100)", "family": "joints between two conductors", "design": {"substrate": "HoS", "film": "AlB2", "fit": 1}, "method": "One abrupt interface between two stoichiometric slabs in vacuum, at 0 K, with the film strained to the substrate. Indices are on the axes of each space group's standard setting. Each crystal was relaxed beforehand in r²SCAN+rVV10 in VASP. The learned potential PET-MAD ranked its faces and endings, and with D3 chose the arrangement, and but for magnetic metals and some other magnets set the film's thinning and inner displacements and each slab's far face, which DFT holds as they are. r²SCAN+rVV10 in our DFT code (PAW, 480 eV, dipole correction) relaxed up to 6 Å on each side of the interface, and the same atoms of each slab alone, for up to three pairs of endings. The values are those of the pair with the highest work of separation less the cost of its two cuts, which is the potential's less what the bare slabs gain in DFT.", "check_against_measurements": {"summary": "The works were compared with published values for 30 pairs. The 6 pairs of solid elements, whose values rest on estimated surface energies, were 0.27 J/m² off (root mean square), but the 24 of a metal on a carbide, nitride or boride, mostly measured as liquid drops and then raised by 28% (the median by which the solid metals' calculated surface energies exceed their liquids' measured surface tensions), were 1.3 J/m² too high on average, and their differences hardly beat predicting none (1.15 against 1.26 J/m²). The work functions of 41 faces, nearly all of elements, were 0.31 eV off, and 0.11 eV too low on average. Works between other compounds, and the distance, are unchecked. About a fifth of the library was added after this comparison: most of its magnets, ordered alloys and semimetals, every crystal of over 24 atoms, and those with Pr, Nd or a noble gas.", "properties": {"work of separation": {"bar": "missed, with an error in a change of 1.18 J/m², against a bar of 0.45 and 1.44 for predicting no change", "least_change_taken_as_resolved": "1.45 J/m²"}, "contact potential": {"bar": "missed, with an error in a change of 0.41 eV, against a bar of 0.30 and 0.82 for predicting no change", "least_change_taken_as_resolved": "0.45 eV"}}}, "warnings": ["The 4f electrons of Ho are held in the core, as for a trivalent atom, by pslibrary's PAW files with an added f projector that was set by agreement with VASP.", "Nothing tests how far the two crystals would react in time, or whether this interface could be grown. Other faces, endings or oxygen contents can give very different values."], "caution": "Some of these results are doubtful; see the notes after them.", "substrate": {"formula": "HoS", "space_group": "Fm-3m", "lattice_lengths_A": [5.457, 5.457, 5.457], "face": "(100)", "cells_in_the_ending": 1, "outer_planes_before_relaxing": "HoS, HoS at 2.7 Å", "on_the_relaxed_bare_face": "each element's outermost atom lies at a depth of 0.0 Å for S and 0.3 Å for Ho", "bare_work_function_eV": 2.33}, "film": {"formula": "AlB2", "space_group": "P6/mmm", "lattice_lengths_A": [2.988, 2.988, 3.265], "face": "(10-12)", "cells_in_the_ending": 1, "outer_planes_before_relaxing": "B, B at 0.5 Å, Al at 0.9 Å, B at 1.4 Å", "on_the_relaxed_bare_face": "each element's outermost atom lies at a depth of 0.0 Å for B and 0.4 Å for Al", "note": "The lattice lengths are the unstrained crystal's, and the bare levels the strained film's.", "bare_work_function_eV": 4.96}, "fit": "4 cells of AlB₂(10-12) on 5 of HoS(100), with [14-5-3] along [01-3], in 74.5 Å² and 146 atoms; the film is strained by +2.1% and −0.3% in the plane and +0.1% along its normal", "values": {"work_of_separation_J_per_m2": 2.08, "shortest_distance_across_A": 2.53, "contact_potential_eV": 2.63}, "standard_errors": {}, "definitions": {"work_of_separation_J_per_m2": "The energy to part the interface into two relaxed slabs, with the film still strained.", "shortest_distance_across_A": "The shortest distance between an atom of the substrate and one of the film.", "contact_potential_eV": "The film's work function less the substrate's, on the bare faces that join."}, "search": ["the learned potential PET-MAD, with D3's dispersion, relaxed 32 placings of 2 pairs of endings, and has a work of separation of 2.26 J/m² for this one", "HoS ends, before relaxing and in one cell of its face, in HoS, HoS at 2.7 Å", "AlB₂ ends, before relaxing and in one cell of its face, in B, B at 0.5 Å, Al at 0.9 Å, B at 1.4 Å", "the potential has no spin, and was given Y in place of Ho"], "other_endings": ["in the same DFT with AlB₂ ending in Al, B at 0.5 Å, B at 0.9 Å, Al at 1.4 Å, which ranks 0.56 J/m² behind: contact potential +1.58 eV and work of separation 1.39 J/m², with a bare work function of 3.91 eV for AlB₂ and B–Ho nearest across (its joined cell's furthest atom, of Al, moved 1.53 Å; less sure, for a rearranged joined cell, a rearranged bare slab and the start of a reaction or of mixing)"], "bonding": "shortest distance across 2.53 Å (B–Ho, the film's atom first); contacts within 1.17 times their covalent radii and 0.7 Å of both atoms' shortest: B–Ho 22.8 per nm² at 2.53–2.98 Å, Al–Ho 5.4 per nm² at 3.05–3.19 Å", "structure": {"cell_A": [[3.859, 7.718, 0.0], [-7.718, 3.859, 0.0], [0.0, 0.0, 38.4]], "symbols": "Ho S Ho S Ho S Ho S Ho S Ho S Ho S Ho S Ho S Ho S Ho S Ho S Ho S Ho S Ho S Ho S Ho S Ho S Ho S Ho S Ho S Ho S Ho S Ho S Ho S Al B B Al B B Al B B Al B B Al B B Al B B Al B B Al B B Al B B Al B B Al B B Al B B Al B B Al B B Al B B Al B B Al B B Al B B Al B B Al B B Al B B Al B B Al B B Al B B Al B B Al B B Al B B Al B B Al B B Al B B Al B B Al B B", "substrate_atoms": 50, "positions_from_the_learned_potential_A": [[-3.86, 3.86, 7.42], [-1.93, 5.79, 7.1], [-1.93, 5.79, 9.98], [-3.86, 3.86, 10.05], [-3.86, 3.86, 12.77], [-1.93, 5.79, 12.77], [-1.95, 5.78, 15.47], [-3.86, 3.85, 15.53], [-3.32, 4.13, 19.88], [-1.99, 5.78, 18.11], [-3.86, 7.72, 7.42], [-1.93, 9.65, 7.1], [-1.93, 9.65, 9.98], [-3.86, 7.72, 10.05], [-3.86, 7.72, 12.77], [-1.93, 9.65, 12.77], [-1.93, 9.64, 15.52], [-3.87, 7.72, 15.52], [-3.86, 7.7, 19.56], [-2.07, 9.55, 18.14], [-0.0, 0.0, 7.42], [-5.79, 5.79, 7.1], [-5.79, 5.79, 9.98], [-0.0, 0.0, 10.05], [0.0, 0.0, 12.77], [-5.79, 5.79, 12.77], [-5.75, 5.79, 15.55], [0.0, 0.02, 15.62], [-7.61, 3.96, 18.77], [-5.58, 5.79, 18.26], [-0.0, 3.86, 7.42], [1.93, 5.79, 7.1], [1.93, 5.79, 9.98], [-0.0, 3.86, 10.05], [-0.0, 3.86, 12.77], [1.93, 5.79, 12.77], [1.95, 5.78, 15.57], [0.02, 3.85, 15.64], [0.07, 3.82, 18.84], [1.96, 5.84, 18.38], [-0.0, 7.72, 7.42], [-1.93, 1.93, 7.1], [-1.93, 1.93, 9.98], [-0.0, 7.72, 10.05], [-0.0, 7.72, 12.77], [-1.93, 1.93, 12.77], [-1.94, 1.94, 15.55], [0.0, 7.71, 15.61], [-0.2, 7.73, 18.81], [-2.04, 1.94, 18.28], [-1.38, 1.7, 31.3], [-5.44, 6.77, 30.67], [-5.22, 8.45, 30.4], [0.37, 3.88, 30.08], [-1.83, 3.15, 29.52], [-1.67, 4.81, 29.02], [-4.84, 6.97, 28.54], [0.65, 2.36, 28.06], [0.85, 4.04, 27.62], [-1.33, 3.32, 27.19], [2.25, 4.51, 26.74], [2.45, 6.18, 26.27], [1.21, 2.56, 25.81], [-1.0, 1.82, 25.35], [-0.81, 3.49, 24.87], [-4.93, 8.55, 24.42], [0.6, 3.96, 24.01], [0.83, 5.64, 23.6], [-0.52, 2.0, 23.02], [-4.58, 7.07, 22.59], [-2.55, 2.9, 22.07], [1.09, 4.13, 21.71], [-1.1, 3.39, 21.23], [-0.8, 5.09, 20.95], [-4.28, 10.38, 31.3], [-4.48, 3.87, 30.67], [-4.25, 5.55, 30.4], [-6.38, 4.84, 30.08], [2.99, 7.97, 29.52], [-0.71, 1.91, 29.02], [-3.87, 4.08, 28.54], [-6.11, 3.33, 28.06], [-5.9, 5.0, 27.62], [-0.37, 0.42, 27.19], [-4.5, 5.47, 26.74], [-4.3, 7.15, 26.27], [-5.54, 3.52, 25.81], [-3.89, 10.5, 25.35], [0.16, 0.6, 24.88], [-3.97, 5.66, 24.41], [-6.15, 4.94, 24.02], [-5.93, 6.61, 23.57], [-3.38, 10.68, 23.06], [-3.63, 4.17, 22.61], [2.32, 7.74, 22.07], [-5.71, 5.16, 21.7], [-0.05, 0.52, 21.3], [0.12, 2.2, 20.91], [-3.31, 7.48, 31.3], [0.35, 8.7, 30.67], [-3.29, 2.66, 30.4], [-1.56, 9.67, 30.08], [-3.76, 8.93, 29.52], [-3.6, 10.59, 29.02], [0.95, 8.9, 28.54], [-1.28, 8.15, 28.06], [-1.08, 9.83, 27.62], [-3.26, 9.11, 27.19], [-3.53, 2.58, 26.74], [-3.34, 4.25, 26.27], [-0.72, 8.35, 25.81], [-2.94, 7.6, 25.34], [-2.73, 9.28, 24.89], [-3.0, 2.77, 24.43], [-1.31, 9.75, 24.03], [-4.98, 3.72, 23.6], [-2.42, 7.76, 23.05], [1.21, 8.97, 22.64], [-4.4, 8.74, 22.09], [-0.84, 9.85, 21.77], [-2.92, 9.24, 21.34], [-2.66, 10.92, 21.0], [-2.35, 4.59, 31.3], [1.31, 5.8, 30.67], [1.53, 7.48, 30.4], [-0.59, 6.77, 30.08], [-2.8, 6.04, 29.52], [-2.64, 7.7, 29.02], [1.91, 6.0, 28.54], [-0.32, 5.26, 28.06], [-0.11, 6.93, 27.62], [-2.3, 6.21, 27.19], [1.29, 7.4, 26.74], [-2.37, 1.36, 26.27], [0.24, 5.45, 25.81], [-1.97, 4.71, 25.34], [-1.79, 6.38, 24.86], [1.83, 7.58, 24.44], [-0.36, 6.85, 24.03], [-0.13, 8.53, 23.61], [-1.47, 4.86, 23.03], [2.17, 6.09, 22.61], [-3.53, 5.82, 21.98], [0.12, 6.98, 21.8], [-2.02, 6.3, 21.24], [-1.7, 7.99, 20.98]], "relaxed_positions_A": [[-3.86, 3.86, 7.42], [-1.93, 5.79, 7.1], [-1.93, 5.79, 9.98], [-3.86, 3.86, 10.05], [-3.86, 3.86, 12.77], [-1.93, 5.79, 12.77], [-1.93, 5.79, 15.49], [-3.85, 3.86, 15.49], [-3.26, 4.2, 19.89], [-1.95, 5.84, 18.1], [-3.86, 7.72, 7.42], [-1.93, 9.65, 7.1], [-1.93, 9.65, 9.98], [-3.86, 7.72, 10.05], [-3.86, 7.72, 12.77], [-1.93, 9.65, 12.77], [-1.92, 9.67, 15.51], [-3.85, 7.73, 15.49], [-3.76, 7.81, 19.33], [-2.06, 9.61, 18.1], [-0.0, 0.0, 7.42], [-5.79, 5.79, 7.1], [-5.79, 5.79, 9.98], [-0.0, 0.0, 10.05], [0.0, 0.0, 12.77], [-5.79, 5.79, 12.77], [-5.75, 5.8, 15.57], [0.01, 0.04, 15.59], [-7.61, 4.0, 18.73], [-5.58, 5.84, 18.23], [-0.0, 3.86, 7.42], [1.93, 5.79, 7.1], [1.93, 5.79, 9.98], [-0.0, 3.86, 10.05], [0.0, 3.86, 12.77], [1.93, 5.79, 12.77], [1.95, 5.81, 15.59], [0.03, 3.87, 15.61], [0.08, 3.83, 18.78], [1.99, 5.86, 18.32], [-0.0, 7.72, 7.42], [-1.93, 1.93, 7.1], [-1.93, 1.93, 9.98], [-0.0, 7.72, 10.05], [0.0, 7.72, 12.77], [-1.93, 1.93, 12.77], [-1.93, 1.95, 15.58], [0.01, 7.73, 15.59], [-0.15, 7.82, 18.6], [-2.01, 2.01, 18.28], [-1.43, 1.67, 31.28], [-5.49, 6.74, 30.65], [-5.27, 8.42, 30.39], [0.32, 3.85, 30.06], [-1.88, 3.12, 29.5], [-1.72, 4.78, 29.0], [-4.89, 6.94, 28.52], [0.6, 2.34, 28.04], [0.8, 4.01, 27.61], [-1.38, 3.29, 27.18], [2.21, 4.48, 26.72], [2.4, 6.15, 26.26], [1.16, 2.53, 25.8], [-1.07, 1.78, 25.31], [-0.84, 3.47, 24.87], [-4.95, 8.52, 24.37], [0.56, 3.93, 23.98], [0.79, 5.61, 23.54], [-0.55, 1.96, 22.94], [-4.59, 7.05, 22.61], [-2.56, 2.88, 22.03], [1.13, 4.12, 21.63], [-1.08, 3.38, 21.21], [-0.82, 5.06, 20.93], [-4.32, 10.35, 31.28], [-4.52, 3.84, 30.65], [-4.3, 5.52, 30.39], [-6.43, 4.81, 30.06], [2.94, 7.94, 29.5], [-0.75, 1.88, 29.0], [-3.92, 4.05, 28.52], [-6.15, 3.3, 28.04], [-5.95, 4.97, 27.61], [-0.42, 0.39, 27.18], [-4.55, 5.44, 26.72], [-4.35, 7.12, 26.26], [-5.59, 3.49, 25.8], [-3.95, 10.47, 25.32], [0.12, 0.58, 24.87], [-4.0, 5.62, 24.38], [-6.19, 4.9, 24.0], [-5.97, 6.58, 23.54], [-3.41, 10.64, 22.98], [-3.63, 4.15, 22.63], [2.32, 7.72, 22.03], [-5.68, 5.13, 21.66], [-0.03, 0.5, 21.25], [0.15, 2.2, 20.86], [-3.36, 7.45, 31.28], [0.3, 8.67, 30.65], [-3.34, 2.63, 30.39], [-1.61, 9.64, 30.06], [-3.81, 8.91, 29.5], [-3.65, 10.57, 29.0], [0.9, 8.87, 28.52], [-1.33, 8.12, 28.04], [-1.13, 9.8, 27.61], [-3.31, 9.08, 27.18], [-3.58, 2.55, 26.72], [-3.39, 4.22, 26.26], [-0.77, 8.32, 25.8], [-2.98, 7.57, 25.32], [-2.76, 9.25, 24.89], [-3.03, 2.74, 24.37], [-1.37, 9.72, 23.99], [-5.02, 3.68, 23.56], [-2.43, 7.73, 22.96], [1.19, 8.94, 22.6], [-4.41, 8.69, 22.03], [-0.8, 9.8, 21.62], [-2.9, 9.2, 21.27], [-2.66, 10.89, 20.94], [-2.4, 4.56, 31.28], [1.26, 5.77, 30.65], [1.49, 7.45, 30.39], [-0.64, 6.74, 30.06], [-2.85, 6.01, 29.5], [-2.68, 7.67, 29.0], [1.87, 5.98, 28.52], [-0.37, 5.23, 28.04], [-0.16, 6.9, 27.61], [-2.35, 6.18, 27.18], [1.24, 7.37, 26.72], [-2.42, 1.33, 26.26], [0.2, 5.42, 25.8], [-2.01, 4.68, 25.34], [-1.8, 6.36, 24.88], [1.8, 7.56, 24.38], [-0.4, 6.82, 24.0], [-0.18, 8.5, 23.55], [-1.49, 4.84, 22.99], [2.17, 6.07, 22.58], [-3.5, 5.8, 22.03], [0.15, 6.96, 21.66], [-2.02, 6.27, 21.21], [-1.7, 7.96, 20.86]], "largest_force_eV_per_A": 0.061}, "notes_on_the_results": {"known_limit": "Where our DFT code holds a lanthanide's 4f shell in the core, it uses pslibrary's PAW files with an added f projector. That projector was set by agreement with VASP, so a repeat in VASP isn't wholly independent. ", "warnings": ["The joined cell has rearranged, moving an atom of Ho in HoS by 1.8 Å, and another search could end elsewhere."]}, "run_times": ["structure search with the learned potential PET-MAD and D3 (146 atoms): 252 s on 16 vCPUs (AMD EPYC).", "r²SCAN+rVV10 relaxation of a slab in our DFT code, 5 runs (50 to 146 atoms): 67 to 359 s each on 16 vCPUs (Intel Xeon).", "r²SCAN+rVV10 single point of a slab in our DFT code, 5 runs (50 to 146 atoms): 54 to 212 s each on 16 vCPUs (AMD EPYC, Intel Xeon)."]}